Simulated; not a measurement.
{"formula": "KPO2NH", "space_group": "R-3", "property": "dielectric response", "method": {"name": "r²SCAN perturbation theory, at 0 K", "program": "dft"}, "notes": ["Harmonic stretches of bonds to H lie several per cent above the real ones.", "Any group that turns in the real crystal, and would add to the static permittivity, is held here in one orientation.", "The indices and the reflectance, at normal incidence, hold well below the gap and above the vibrations, and the polarisability is by Clausius and Mossotti's relation. A single permittivity is a mean over directions, and the single index and the reflectance follow from the mean electronic permittivity. The principal indices are listed lowest first, and the birefringence is their spread.", "Tensors have x along a and y in the plane of a and b, and a Born tensor is that of the atom at its site's listed position, with a row for each direction of the field. An element's sites are numbered in the structure's order.", "The listed frequencies are harmonic, at Γ and transverse, with each degenerate set given once. Stability away from Γ wasn't calculated.", "The remaining notes are on the crystal's structure and ground state.", "The gap in r²SCAN is typically 20 to 30% too narrow, by our tests."], "values": {"static_permittivity": 5.7, "electronic_permittivity": 2.46, "ionic_permittivity": 3.24, "refractive_index": 1.57, "principal_refractive_indices": [1.562, 1.562, 1.581], "birefringence": 0.019, "reflectance_below_the_gap": 0.049, "electronic_polarisability_Å3_per_formula_unit": 6.11, "static_permittivity_tensor": [[5.75, 0, 0], [0, 5.75, 0], [0, 0, 5.6]], "electronic_permittivity_tensor": [[2.44, 0, 0], [0, 2.44, 0], [0, 0, 2.5]], "born_charges_e": [{"site": "K", "mean": 1.24, "tensor": [[1.18, -0.01, 0.09], [0, 1.31, -0.01], [0.07, -0.05, 1.22]]}, {"site": "P", "mean": 2.89, "tensor": [[2.76, -0.09, -0.19], [-0.09, 2.96, 0.43], [-0.01, 0, 2.94]]}, {"site": "O1", "mean": -1.44, "tensor": [[-1.17, 0.01, 0.2], [0, -1.18, -0.53], [0.08, -0.29, -1.97]]}, {"site": "O2", "mean": -1.51, "tensor": [[-1.14, 0.26, -0.11], [0.27, -1.72, 0.28], [-0.1, 0.23, -1.66]]}, {"site": "N", "mean": -1.61, "tensor": [[-2.05, -0.26, 0.02], [-0.24, -1.46, -0.06], [0.08, -0.2, -1.31]]}, {"site": "H", "mean": 0.43, "tensor": [[0.15, -0.1, -0.06], [-0.1, 0.36, 0.17], [-0.09, 0.24, 0.78]]}], "infrared_active_frequencies_cm-1": [96, 98, 123, 125, 133, 139, 155, 156, 173, 182, 287, 291, 327, 350, 350, 478, 497, 529, 535, 596, 692, 756, 805, 834, 851, 922, 1051, 1111, 1210, 1218, 1345, 1359, 3264, 3298], "permittivity_that_each_adds": [0.34, 0.5, 0.37, 0.02, 0.01, 0.04, 0.46, 0.69, 0.1, 0.0, 0.01, 0.0, 0.01, 0.02, 0.04, 0.0, 0.12, 0.0, 0.09, 0.02, 0.0, 0.09, 0.0, 0.0, 0.0, 0.12, 0.06, 0.0, 0.0, 0.09, 0.0, 0.01, 0.0, 0.01], "other_optical_frequencies_cm-1": [73, 88, 96, 102, 112, 115, 124, 137, 149, 163, 170, 181, 282, 290, 322, 347, 357, 481, 507, 523, 542, 600, 699, 748, 799, 840, 899, 926, 1056, 1106, 1205, 1238, 1297, 1373, 3267, 3272], "highest_polar_longitudinal_frequency_cm-1": 3326}, "structure": {"cell": {"a": 12.641, "c": 10.174}, "sites": [["K", "18f", 0.0376, 0.2636, 0.0902], ["P", "18f", 0.0229, 0.1472, 0.6976], ["O", "18f", 0.029, 0.1749, 0.8411], ["O", "18f", 0.0392, 0.2437, 0.6], ["N", "18f", 0.0211, 0.1332, 0.3379], ["H", "18f", 0.0284, 0.1696, 0.43]], "relaxed_in": "r²SCAN", "starting_structure": "a calculated one from the Materials Project"}, "ground_state": {"method": "r²SCAN", "program": "dft", "energy_above_hull_meV_per_atom": 0, "magnetic_order": "none"}, "notes_on_the_results": {"notes": ["Of the 3.24 that the ions add to the mean permittivity, 0.69 comes from the vibration at 156 cm⁻¹ (kinetic energy 65% K and 17% O), 0.50 from that at 98 cm⁻¹ (50% O, 39% K and 11% P) and 0.46 from that at 155 cm⁻¹ (69% K and 25% O). The lowest vibration that adds 0.1 or more is at 96 cm⁻¹ (89% K), and adds 0.34. The polar vibrations' mean frequency, weighted by what each adds and taken over inverse squares, is 138 cm⁻¹.", "The lowest optical vibration's kinetic energy is 54% O, 25% P and 14% K, and the highest one's 93% H.", "The structure's symmetry forbids piezoelectricity."], "on_the_method": {"known_error": "In our tests against measurements, in r²SCAN, electronic permittivities of main-group and closed-shell compounds were typically 4% too high (65 crystals), and static ones under 20 were 4% off (85, mostly measured at room temperature), but no tested crystal was molecular or hydrogen-bonded."}}, "run_times": {"this_property": ["r²SCAN DFPT Γ-point phonons, permittivity and Born charges with their ground state (36 atoms, 3×3×3 k-mesh, further k-points of its own for the field's response): 1.9 min on 16 vCPUs (Intel Xeon)."]}}